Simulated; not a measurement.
{"formula": "CrH", "space_group": "P6_3/mmc", "property": "relaxed structure and ground state", "method": {"name": "rVV10", "program": "VASP 6.6.1", "in_general": "The crystal is relaxed with density functional theory in VASP, a plane-wave PAW code, using rVV10, a nonlocal van der Waals functional, with spin. DFT starts from a learned potential's guess (PET-MAD or PET-OMat) where that lies near the starting structure, and from the starting structure too where the guess goes far. A few collinear magnetic orders are tried wherever a moment survives, and the relaxation keeps the starting symmetry unless such an order lowers it. All this is at 0 K, for perfectly ordered crystals, without zero-point energy, spin–orbit coupling or a Hubbard U. VASP gives the energies, forces and stresses, and our own optimiser moves the atoms and the cell, with the stress corrected for the finite cutoff."}, "values": {"volume_Å3_per_atom": 6.83, "density_g_per_cm3": 6.44, "formation_energy_eV_per_atom": 0.027, "band_gap_eV": 0.0, "magnetic_order": "none"}, "structure": {"cell": {"a": 2.688, "c": 4.369}, "sites": [["Cr", "2c", "1/3", "2/3", 0.25], ["H", "2a", 0, 0, 0]], "relaxed_in": "rVV10", "starting_structure": "a calculated one from the Alexandria database", "before_relaxation": {"space_group": "P6_3/mmc", "cell": {"a": 2.67, "c": 4.35}, "sites": [["Cr", "2c", "1/3", "2/3", 0.25], ["H", "2a", 0, 0, 0]]}}, "notes_on_the_results": {"notes": ["Relaxed CrH: space group P6_3/mmc, 4 atoms in the primitive cell, 6.83 Å³ per atom, 6.44 g/cm³", "Neighbours: Cr has 6 H at 1.90 Å and 12 Cr (6 at 2.68 and 6 at 2.69 Å) [distorted CrH₆ trigonal prism]. H has 6 Cr at 1.90 Å.", "Formation energy: 0.027 eV per atom, from antiferromagnetic bcc Cr (space group Im-3m) and H₂ molecules.", "Magnetism: no moments. No lower state came from starting with parallel or opposed spins.", "Band gap (rVV10): none, so it is a metal. The density of states at the Fermi level, averaged over about 0.1 eV, is 0.55 per eV per atom."]}, "run_times": {"this_calculation": ["VASP, rVV10 single point, 18 runs (light settings): from 12 s (4 atoms, 1,008 k-points) to 2.0 min (8 atoms, 504 k-points, spin-polarised) on 16 vCPUs, summing to 14 min.", "VASP, rVV10 single point, 3 runs (16 atoms, spin-polarised, light settings): from 82 s (252 k-points) to 2.7 min (288 k-points) on 32 vCPUs (Intel Xeon), summing to 6.0 min.", "The learned potential PET-OMat, finite-difference Hessian to precondition DFT's relaxation, 2 runs (4 atoms): 7 to 8 s each on 4 vCPUs (Intel Xeon).", "VASP, rVV10 relaxation, 2 runs (4 atoms, 4 steps): 47 s (847 k-points) and 98 s (4,800 k-points) on 16 vCPUs.", "VASP, rVV10 single point with band energies (4 atoms, 2,025 k-points, bands at 306 k-points): 32 s on 16 vCPUs (AMD EPYC).", "Together these used 7.7 vCPU-hours."]}}